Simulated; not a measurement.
{"formula": "BaCu2GeS4", "space_group": "P3_121", "property": "relaxed structure and ground state", "method": {"name": "r²SCAN0", "program": "dft", "in_general": "The crystal is relaxed with density functional theory in a plane-wave PAW code, using r²SCAN0, a hybrid of r²SCAN with a quarter of exact exchange, with spin. DFT starts from a learned potential's guess (PET-MAD or PET-OMat) where that lies near the starting structure, and from the starting structure too where the guess goes far. A few collinear magnetic orders are tried wherever a moment survives, and the relaxation keeps the starting symmetry unless such an order lowers it. All this is at 0 K, for perfectly ordered crystals, without zero-point energy, spin–orbit coupling, a Hubbard U or long-range dispersion forces. Here r²SCAN relaxes each crystal first and searches its magnetic orders. r²SCAN0 then relaxes it again on a coarser k-mesh, and its energy is corrected to the usual mesh by the change that r²SCAN shows between the two. In HSE06, where we tested it, that leaves an error of about 2 meV per atom in an insulator, and up to 20 in a metal. Where both functionals give a crystal no moments and a gap of over 0.15 eV, and r²SCAN shows that the coarser mesh displaces its structure, that is corrected in the same way.", "caveats": ["Here k is in the reciprocal axes of the conventional cell. r²SCAN0 is meant for wide gaps. In our tests, those that it put under 5 eV were 0.8 eV too wide on average."]}, "values": {"volume_Å3_per_atom": 21.7, "density_g_per_cm3": 4.45, "formation_energy_eV_per_atom": -1.083, "band_gap_eV": 3.49, "least_direct_gap_eV": 3.53, "magnetic_order": "none"}, "structure": {"cell": {"a": 6.226, "c": 15.513}, "sites": [["Ba", "3a", 0.4351, 0, "1/3"], ["Cu", "6c", 0.0722, 0.4162, 0.4226], ["Ge", "3b", 0.2865, 0, "5/6"], ["S", "6c", 0.041, 0.5218, 0.0541], ["S", "6c", 0.0911, 0.7626, 0.4967]], "relaxed_in": "r²SCAN0", "starting_structure": "a measured one from the Crystallography Open Database", "before_relaxation": {"space_group": "P3_1", "cell": {"a": 6.215, "c": 15.534}, "sites": [["Ba", "3a", 0, 0.4363, 0], ["Cu", "3a", 0.0746, 0.4109, 0.7561], ["Cu", "3a", 0.4083, 0.075, 0.9097], ["Ge", "3a", 0, 0.286, 0.4991], ["S", "3a", 0.0379, 0.5199, 0.3892], ["S", "3a", 0.0931, 0.7626, 0.8316], ["S", "3a", 0.3298, 0.2375, 0.5051], ["S", "3a", 0.5166, 0.037, 0.2816]]}}, "measured": ["Measured at an unlisted temperature, in space group P3_1: a = 6.215 Å and c = 15.534 Å (Zeitschrift für Naturforschung B 34, 386, 1979; COD 7221250). The relaxed volume is 0.2% larger. The relaxed crystal is more symmetric than the measured one: its cell's shape differs by strains of up to 0.2%, and its atoms are displaced by up to 0.07 Å."], "notes_on_the_results": {"notes": ["Relaxed BaCu₂GeS₄: space group P3_121, 24 atoms in the primitive cell, 21.70 Å³ per atom, 4.45 g/cm³", "The crystal began in space group P3_1 with 24 atoms in the primitive cell, and ended within 0.03 Å of this higher symmetry.", "Neighbours: Ba has 8 S at 3.17 to 3.25 Å. Cu has 4 S (2 at 2.34, 1 at 2.39 and 1 at 2.43 Å) [CuS₄, with angles of 96 to 132°]. Ge has 4 S (2 at 2.21 and 2 at 2.22 Å) [GeS₄ tetrahedron, angles 106 to 115°]. S1 has 1 Ge at 2.21 Å, 2 Cu at 2.34 and 2.43 Å and 2 Ba at 3.22 and 3.25 Å. S2 has 1 Ge at 2.22 Å, 2 Cu at 2.34 and 2.39 Å and 2 Ba at 3.17 and 3.21 Å. The shortest Ba–Cu distance is 3.47 Å, Cu–Ge 3.66 Å and Ba–Ge 4.00 Å.", "DFT ends in this structure both from the starting structure and from a learned potential's guess. Those two relaxations were in r²SCAN, from whose result r²SCAN0 went on.", "Formation energy: −1.083 eV per atom, from bcc Ba (space group Im-3m), fcc Cu (space group Fm-3m), Ge (space group Fd-3m) and orthorhombic S₈ (space group Fddd).", "Magnetism: no moments.", "r²SCAN had relaxed the crystal to 21.63 Å³ per atom.", "The first relaxation, in r²SCAN, raised the starting structure's symmetry, so r²SCAN0 began with the higher symmetry.", "Band gap (r²SCAN0): 3.49 eV, indirect, from a point near k = (0, 0, 0.19) to K. The least direct gap is 3.53 eV, at Γ. On this structure r²SCAN's gap is 1.61 eV, from a point near k = (0, 0, 0.19) to Γ, and its least direct gap is 1.62 eV. Here k is in the reciprocal axes of the conventional cell. r²SCAN0 is meant for wide gaps. In our tests, those that it put under 5 eV were 0.8 eV too wide on average."], "on_the_method": {"caveats": ["It was published in P3₁, but has P3₁21 within 0.1 Å."]}}, "run_times": {"this_calculation": ["The learned potential PET-MAD, first guess at the structure, which DFT may not use (24 atoms): 11 s on 4 vCPUs (Intel Xeon).", "r²SCAN single point, 2 runs (24 atoms, 32 k-points, spin-polarised): 11 to 16 s each on 16 vCPUs (AMD EPYC).", "r²SCAN single point, 3 runs (24 atoms): from 17 s (9 k-points) to 36 s (72 k-points) on 4 vCPUs (AMD EPYC), summing to 80 s.", "r²SCAN relaxation, 2 runs (24 atoms): 9 s (12 k-points, 4 steps) and 16 s (32 k-points, 7 steps) on 16 vCPUs (AMD EPYC).", "r²SCAN0 relaxation (24 atoms, 9 k-points, 5 steps): 72 s on 16 vCPUs (AMD EPYC).", "r²SCAN single point with band energies, 2 runs (24 atoms, 36 k-points): 10 s (bands at 12 k-points) and 22 s (bands at 33 k-points) on 16 vCPUs (AMD EPYC).", "r²SCAN single point with band energies (24 atoms, 36 k-points, bands at 7 k-points): 34 s on 4 vCPUs (AMD EPYC).", "r²SCAN0 single point with band energies (24 atoms, 36 k-points, bands at 3 k-points): 3.1 min on 16 vCPUs (AMD EPYC).", "Together these used 99 vCPU-minutes."]}}